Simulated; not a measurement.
{"formula": "Fr2RbScF6", "space_group": "Fm-3m", "property": "band gap", "method": {"name": "HSE06, without phonons or spin–orbit coupling, but for the values that name the coupling", "program": "dft"}, "notes": ["HSE06's band edges were sought on its k-mesh, at points where the ground state's bands lie at or near their edges, and where its own levels pointed to a narrower gap. So a place that symmetry doesn't fix is usually taken from those bands, and is only rough.", "The change that spin–orbit coupling makes to the gap is from HSE06 made self-consistent with it.", "Coordinates of k are in the reciprocal axes of the conventional cell.", "The remaining notes are on the crystal's structure and ground state.", "Nearly all the compounds of Fr from which the hull is built are copies of like elements' compounds, so a missing competing phase is likelier than usual."], "structure": {"cell": {"a": 9.443}, "sites": [["Fr", "8c", 0.25, 0.25, 0.25], ["Rb", "4a", 0, 0, 0], ["Sc", "4b", 0.5, 0.5, 0.5], ["F", "24e", 0.2858, 0, 0]], "relaxed_in": "r²SCAN", "starting_structure": "a guess, made by putting other elements into another crystal's structure, with its cell estimated from like compounds, by learned potentials and a fit to DFT's volumes"}, "values": {"band_gap_eV": 8.37, "gap_type": "indirect", "valence_top_at": "near k = (0.67, 0.67, 0)", "conduction_bottom_at": "Γ", "least_direct_gap_eV": 8.41, "least_direct_gap_at": "Γ", "band_gap_with_spin_orbit_eV": 8.2, "gap_type_with_spin_orbit": "direct, or nearly so", "least_direct_gap_with_spin_orbit_eV": 8.2}, "ground_state": {"method": "r²SCAN", "program": "dft", "energy_above_hull_meV_per_atom": 0, "band_gap_eV": 7.21, "band_gap_with_spin_orbit_eV": 7.15, "magnetic_order": "none"}, "notes_on_the_results": {"on_the_method": {"known_error": "In our tests on 19 halides to which it gave over 6 eV, HSE06 was 2 eV narrower than the measured gap on average."}}, "run_times": {"this_property": ["HSE06 single point with band energies, 2 runs (10 atoms): 6 s (3×3×3 k-mesh, bands at 4 k-points) and 12 s (16 k-points, bands at 2 k-points) on 16 vCPUs.", "HSE06+SOC single point with band energies (10 atoms, 16 k-points, bands at 2 k-points): 2.8 min on 32 vCPUs (Intel Xeon).", "Together these used 95 vCPU-minutes."]}}